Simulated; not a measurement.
{"material": "amorphous Ge₅₀Zn₄₀Al₁₀ oxide", "family": "optical oxide films and glasses", "design": {"base": "Ge", "second": "Al", "second_percent": 10, "third": "Zn", "third_percent": 40, "fourth": null, "fourth_percent": 0}, "nominal_atomic_percent": {"Al": 3.92, "Ge": 19.61, "O": 60.78, "Zn": 15.69}, "method": "One cell of this glass, which learned potentials quenched from the melt and DFT then relaxed. One cell's values scatter about the glass's. Springs kept the hot anions from pairing. So fast a quench leaves more disorder than a real glass has, and the composition may really crystallise or unmix. VASP then calculated the cells in r²SCAN+rVV10 at one k-point, without spin. A learned potential proposes how the ions follow a strain or a field, and directions in which it slides are pinned. That can leave one cell's modulus a fifth too high. The moduli are Voigt's averages, an upper bound. Neighbours are counted within 1.32 times the cation's usual distance to its three nearest anions, and their means are over the cations. The mean bond length averages each kind of bond's median. The formation energy is from the elements' crystals and molecules, with no correction. The electrons' responses are plain r²SCAN's. The spectrum is of independent electrons on a finer mesh, with the empty bands raised by HSE06's shift. Tauc's line is fitted where α is 30,000 to 200,000 per cm, and no gap is given where it ends well below the cells' lowest transitions. The index is at 633 nm, from ε∞ in a finite field, with that spectrum's dispersion.", "check_against_measurements": {"summary": "Against measurements on dense films and bulk glasses of oxides and oxynitrides, this method's mean error, and its root-mean-square error in a change, were: density 1% low and 5% (45 cases); Young's modulus 18% low and 21% (29 cases); index 1% high and 3% (34 cases); dielectric constant κ 3% low and 37% (76 cases); Tauc gap 13% low and 23% (31 cases, and 1 with no value). Over amorphous materials of all sorts, they were 1% high and 2% for 50 bond lengths, and 1% high and 13% for 53 coordination numbers. No formation energy or thermal conductivity was compared.", "properties": {"density": {"bar": "met", "least_change_taken_as_resolved": "12%"}, "Young's modulus": {"bar": "missed, with an error in a change of 21% (23% among films), against a bar of 11% and 64% for predicting no change", "least_change_taken_as_resolved": "26%"}, "refractive index": {"bar": "missed, with an error in a change of 4.1% among films, against a bar of 3.5% and 19% for predicting no change", "least_change_taken_as_resolved": "7%"}, "dielectric constant κ": {"bar": "missed, with an error in a change of 37% (45% among films), against a bar of 15% and 90% for predicting no change", "least_change_taken_as_resolved": "57%"}, "Tauc gap": {"bar": "missed, with an error in a change of 23%, against a bar of 9% and 39% for predicting no change", "least_change_taken_as_resolved": "26%"}, "mean bond length": {"bar": "missed, with an error in a change of 2.7% among films, against a bar of 2% and 22% for predicting no change", "least_change_taken_as_resolved": "4%"}, "mean coordination number": {"bar": "missed, with an error in a change of 13% (15% among films), against a bar of 10% and 69% for predicting no change", "least_change_taken_as_resolved": "17%"}}}, "atoms_in_the_cell": {"Al": 4, "Ge": 20, "O": 62, "Zn": 16}, "density_g_per_cm3": 4.823, "youngs_modulus_gpa": 73.115, "mean_coordination": 4.575, "mean_bond_length_angstrom": 1.885, "formation_energy_ev_per_atom": -1.841, "static_dielectric_constant": 11.697, "refractive_index": 1.854, "bulk_modulus_gpa": 71.084, "shear_modulus_gpa": 27.516, "electronic_dielectric_constant": 3.343, "hse06_gap_between_levels_at_gamma_ev": 3.469, "failures": [], "structure_from_the_learned_potential": {"cubic_cell_side_angstrom": 10.787, "positions_angstrom": {"Al": [[6.495, 2.501, 2.826], [5.984, 7.258, 2.577], [7.935, 5.874, 1.057], [8.294, 7.772, 7.946]], "Ge": [[0.986, 1.141, 3.248], [6.842, 5.417, 4.492], [7.074, 8.657, 0.052], [6.175, 3.122, 10.697], [9.528, 3.305, 8.605], [5.955, 10.433, 3.29], [2.738, 7.097, 2.697], [10.026, 0.949, 6.791], [5.047, 2.935, 5.198], [10.248, 7.663, 10.146], [0.587, 2.192, 0.241], [4.146, 10.083, 0.54], [2.631, 4.578, 1.154], [1.055, 7.254, 5.094], [4.156, 5.337, 9.314], [9.816, 5.767, 3.598], [7.786, 9.955, 6.085], [2.197, 8.028, 9.99], [2.267, 0.36, 8.949], [7.002, 5.12, 7.733]], "O": [[6.27, 4.846, 6.174], [8.418, 6.068, 7.767], [1.503, 8.905, 5.567], [0.308, 4.995, 4.52], [5.456, 2.207, 6.737], [5.397, 2.789, 1.434], [9.214, 1.887, 5.559], [4.513, 8.963, 7.149], [0.754, 2.517, 4.32], [5.558, 9.557, 10.456], [1.717, 3.571, 0.082], [10.627, 3.939, 7.4], [3.034, 3.702, 2.613], [1.756, 6.039, 1.67], [7.17, 5.892, 2.723], [2.062, 8.677, 2.963], [7.025, 1.673, 10.156], [3.084, 8.688, 0.557], [3.444, 0.504, 10.278], [9.259, 1.55, 8.277], [7.518, 10.485, 4.455], [0.622, 6.796, 6.72], [4.895, 9.868, 4.693], [7.762, 3.591, 8.26], [6.617, 7.122, 0.77], [0.936, 0.737, 6.954], [8.6, 5.302, 4.833], [8.206, 2.875, 3.063], [9.506, 10.079, 6.499], [8.952, 6.701, 10.63], [2.969, 4.59, 8.223], [10.477, 10.739, 3.257], [4.343, 6.838, 2.321], [0.972, 6.766, 9.561], [10.082, 3.509, 10.212], [7.54, 8.267, 6.402], [0.897, 1.228, 9.585], [4.381, 0.007, 2.106], [9.885, 1.676, 1.111], [1.645, 1.427, 1.627], [9.54, 5.302, 1.953], [2.467, 6.412, 4.375], [7.44, 4.293, 0.361], [1.87, 9.39, 8.789], [6.33, 8.96, 2.432], [3.571, 7.124, 9.237], [5.281, 1.655, 3.942], [5.116, 3.556, 9.352], [3.328, 3.276, 5.506], [7.1, 8.27, 9.096], [4.012, 5.145, 0.258], [9.837, 8.402, 8.576], [6.825, 0.036, 7.247], [10.484, 7.429, 3.814], [8.497, 9.549, 0.415], [3.301, 1.028, 7.658], [0.484, 8.61, 0.414], [2.504, 0.692, 4.074], [5.88, 3.965, 3.966], [6.998, 0.783, 2.292], [5.933, 6.943, 4.459], [5.693, 5.952, 8.611]], "Zn": [[8.179, 0.63, 0.63], [3.68, 1.849, 2.335], [0.245, 9.091, 2.309], [9.025, 3.422, 1.376], [2.082, 4.222, 4.208], [5.192, 8.187, 8.712], [0.56, 8.832, 7.3], [3.91, 2.885, 7.885], [8.798, 1.08, 3.662], [2.95, 9.647, 4.449], [5.394, 8.114, 5.765], [2.147, 1.654, 5.781], [7.11, 1.658, 8.182], [10.048, 3.627, 5.445], [4.892, 0.029, 6.76], [1.161, 5.381, 7.931]]}}, "structure_relaxed_by_dft": {"cubic_cell_side_angstrom": 10.74, "positions_angstrom": {"Al": [[6.479, 2.508, 2.791], [5.97, 7.247, 2.561], [7.893, 5.842, 1.022], [8.234, 7.697, 7.889]], "Ge": [[1.003, 1.153, 3.275], [6.83, 5.379, 4.436], [7.025, 8.6, 0.029], [6.122, 3.086, 10.636], [9.475, 3.264, 8.587], [5.948, 10.423, 3.276], [2.737, 7.1, 2.685], [9.991, 0.941, 6.768], [5.134, 2.989, 5.224], [10.16, 7.666, 10.109], [0.601, 2.181, 0.256], [4.122, 10.073, 0.533], [2.644, 4.573, 1.169], [1.015, 7.18, 5.078], [4.106, 5.335, 9.264], [9.75, 5.761, 3.541], [7.774, 9.874, 6.036], [2.141, 8.004, 9.988], [2.229, 0.364, 8.865], [6.929, 5.037, 7.691]], "O": [[6.247, 4.656, 6.098], [8.346, 5.992, 7.683], [1.476, 8.842, 5.539], [0.327, 5.048, 4.489], [5.474, 2.144, 6.739], [5.342, 2.757, 1.421], [9.167, 1.897, 5.554], [4.43, 8.93, 7.1], [0.776, 2.541, 4.35], [5.536, 9.547, 10.393], [1.726, 3.567, 0.094], [10.58, 3.896, 7.382], [3.036, 3.713, 2.641], [1.751, 6.044, 1.652], [7.24, 5.961, 2.723], [2.064, 8.679, 2.951], [6.974, 1.632, 10.105], [3.086, 8.658, 0.577], [3.418, 0.521, 10.203], [9.206, 1.504, 8.264], [7.51, 10.444, 4.421], [0.549, 6.751, 6.704], [4.897, 9.824, 4.678], [7.707, 3.542, 8.26], [6.546, 7.069, 0.749], [0.95, 0.714, 6.949], [8.579, 5.252, 4.82], [8.18, 2.903, 3.07], [9.5, 10.018, 6.428], [8.875, 6.658, 10.538], [2.912, 4.574, 8.189], [10.445, 10.703, 3.303], [4.34, 6.789, 2.325], [0.92, 6.738, 9.529], [10.037, 3.496, 10.192], [7.52, 8.178, 6.326], [0.878, 1.242, 9.535], [4.38, 0.027, 2.108], [9.852, 1.629, 1.117], [1.654, 1.427, 1.644], [9.525, 5.268, 1.892], [2.485, 6.41, 4.373], [7.38, 4.257, 0.377], [1.832, 9.344, 8.752], [6.331, 8.937, 2.413], [3.521, 7.106, 9.217], [5.344, 1.658, 3.968], [5.092, 3.556, 9.279], [3.395, 3.303, 5.528], [7.032, 8.2, 9.027], [4.03, 5.124, 0.262], [9.747, 8.38, 8.529], [6.813, 10.695, 7.229], [10.407, 7.433, 3.768], [8.482, 9.459, 0.39], [3.294, 1.032, 7.593], [0.484, 8.58, 0.427], [2.535, 0.71, 4.085], [5.84, 3.983, 3.855], [7.005, 0.801, 2.257], [5.887, 6.879, 4.456], [5.611, 5.932, 8.467]], "Zn": [[8.165, 0.599, 0.606], [3.669, 1.856, 2.38], [0.218, 9.035, 2.354], [9.005, 3.389, 1.359], [2.129, 4.257, 4.251], [5.116, 8.194, 8.675], [0.523, 8.8, 7.256], [3.877, 2.887, 7.837], [8.78, 1.1, 3.654], [2.944, 9.596, 4.478], [5.351, 8.071, 5.744], [2.195, 1.664, 5.797], [7.047, 1.606, 8.133], [10.008, 3.651, 5.43], [4.889, 0.034, 6.687], [1.115, 5.37, 7.942]]}}, "run_times": ["melt and quench on the learned potential PET-MAD-S 1.6, 6 runs (102 atoms): 2,289 to 3,006 s each on 16 vCPUs (AMD EPYC, Intel Xeon).", "r²SCAN+rVV10 relaxation in VASP, 6 runs (102 atoms): 550 to 2,460 s each on 16 vCPUs (AMD EPYC, Intel Xeon).", "r²SCAN response to a field in VASP, 4 runs (102 atoms): 1,514 to 2,865 s each on 16 vCPUs (AMD EPYC, Intel Xeon).", "r²SCAN+rVV10 force constants in VASP, 4 runs (102 atoms): 1,132 to 1,960 s each on 16 vCPUs (AMD EPYC).", "r²SCAN+rVV10 elastic constants in VASP, 6 runs (102 atoms): 1,678 to 2,892 s each on 16 vCPUs (AMD EPYC, Intel Xeon).", "HSE06 levels in VASP, 4 runs (102 atoms): 215 to 306 s each on 16 vCPUs (AMD EPYC, Intel Xeon).", "r²SCAN optical spectrum in VASP, 4 runs (102 atoms): 1,299 to 2,030 s each on 16 vCPUs (AMD EPYC, Intel Xeon)."]}